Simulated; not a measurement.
{"formula": "PbPt(SO4)2", "space_group": "C2/m", "property": "electric field gradients and quadrupole couplings", "method": {"name": "r²SCAN", "program": "dft", "known_error": "In our tests on 74 crystals, 83 quadrupole couplings of various elements lay typically 10% from the measured ones, and within 25% four times in five, though small ones can be far off."}, "notes": ["The gradients are for atoms at rest. Vzz is the tensor's principal value of largest size. A coupling is the size of eQVzz/h, for the isotope's tabulated quadrupole moment Q (Stone, IAEA, INDC(NDS)-0833, 2021). A site's number counts its element's sites in the structure's order.", "Spin–orbit coupling is left out, which can move the gradients at and beside Pb and Pt. In our tests it moved some heavy elements' by next to nothing, and Bi's in Bi₂Se₃ by over half.", "We haven't compared a gradient at Pb with measurement, so the known error doesn't cover it.", "The remaining notes are on the crystal's structure and ground state.", "In our tests on compounds of Rh, Ir, Pd, Pt or Au with oxygen or a halogen, the gap in r²SCAN was typically 30 to 50% narrower than HSE06's, which may itself be too wide."], "structure": {"cell": {"a": 10.077, "b": 5.025, "c": 7.886, "beta": 118.26}, "sites": [["Pb", "2a", 0, 0, 0], ["Pt", "2c", 0, 0, 0.5], ["S", "4i", 0.3995, 0, 0.2196], ["O", "4i", 0.2762, 0, 0.265], ["O", "4i", 0.3573, 0, 0.0147], ["O", "8j", -0.0005, 0.2583, 0.6954]], "relaxed_in": "r²SCAN", "starting_structure": "a calculated one from the Alexandria database"}, "values": {"sites": {"Pb": {"Vzz_1e21_V_per_m2": -12.3, "asymmetry": 0.75}, "Pt": {"Vzz_1e21_V_per_m2": null}, "S": {"Vzz_1e21_V_per_m2": -3.12, "asymmetry": 0.49, "isotope": "33S", "quadrupole_coupling_size_MHz": 5.23, "highest_NQR_line_MHz": 2.72}, "O1": {"Vzz_1e21_V_per_m2": 12.6, "asymmetry": 0.19, "Vzz_axis": "towards a neighbouring S", "isotope": "17O", "quadrupole_coupling_size_MHz": 7.8, "highest_NQR_line_MHz": 2.32}, "O2": {"Vzz_1e21_V_per_m2": 12.7, "asymmetry": 0.04, "Vzz_axis": "towards a neighbouring S", "isotope": "17O", "quadrupole_coupling_size_MHz": 7.85, "highest_NQR_line_MHz": 2.35}, "O3": {"Vzz_1e21_V_per_m2": 14.6, "asymmetry": 0.59, "Vzz_axis": "towards a neighbouring S", "isotope": "17O", "quadrupole_coupling_size_MHz": 9.07, "highest_NQR_line_MHz": 2.57}}}, "ground_state": {"method": "r²SCAN", "program": "dft", "energy_above_hull_meV_per_atom": 28, "magnetic_order": "none"}, "notes_on_the_results": {"notes": ["In 10²¹ V/m², Vzz comes out as −31.5 (asymmetry 0.11) at Pt. That isn't given as a value, since it's what is left of large parts that cancel, on which our codes have disagreed.", "By Löwdin's projections, O1's p orbital along the axis of Vzz holds 1.44 electrons, and the two across it 1.75 each on average; O2's p orbital along the axis of Vzz holds 1.45 electrons, and the two across it 1.76 each on average; O3's p orbital along the axis of Vzz holds 1.42 electrons, and the two across it 1.77 each on average. These counts move charge from anions to cations, so they compare only between sites with like neighbours, and to about 0.03 electron. In our tests such counts followed large changes of a gradient, but not always those of about 10%."]}, "run_times": {"this_property": ["r²SCAN single point with electric field gradients (12 atoms, 240 k-points): 21 s on 4 vCPUs (Intel Xeon).", "r²SCAN single point (12 atoms, 240 k-points): 27 s on 4 vCPUs (Intel Xeon).", "Together these used 3.2 vCPU-minutes."]}}